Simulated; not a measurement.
{"material": "amorphous SiO₂/largely crystalline HfO₂ with an oxide layer of 75% Pm and 25% Mg", "family": "dipole layers between amorphous silica and largely crystalline hafnia", "design": {"dopant": "Pm", "codopant": "Mg", "share": 25}, "added_cations_1e14_per_cm2": {"Mg": 1.81, "Pm": 5.44}, "method": "Learned potentials made this structure. NEP89 quenched the two films, and PET-MAD relaxed them, and then, with every mass set to 25 u, melted the middle of the stack at 5000 K, held it at 3200 K for 4.5 ps, cooled it to 1400 K in 9 ps and then to 100 K, and relaxed it. r²SCAN in our DFT code at 500 eV (PAW, Γ point, dipole correction) then relaxed it for up to 12 steps, towards 0.12 eV/Å. Atoms tagged 0 stayed where the potentials put them, and those tagged 2 moved as one body. The undoped stacks' and crystalline oxides' values were calculated beforehand in our DFT code, with the same PAW files. A threshold shift is the vacuum step of a blank, which is the same stack with a layer of HfO₂, less this stack's. The learned potential is poor for open 4f shells, so it melted La in place of Pm, and only the DFT relaxation tells the two apart. There Pm is trivalent, with its 4f electrons held in the core, so their levels are left out of the gap.", "check_against_measurements": "This method missed its check: for six elements, differences between mean shifts were 0.32 V off, where 0.25 was allowed and predicting no change gives 0.44. That supports a large change's direction, and not its size. The other quantities are unchecked. No measured shift was compared for Pm.", "limits": "There is no silicon channel, gate metal or fixed charge, and the layer was put at the interface by hand. The potentials have no explicit long-range electrostatics. PET-MAD's energies favour large dipoles more than r²SCAN's do, so it probably exaggerates differences between layers. The slab's free faces can set its gap. The melt's height is fixed by an assumed volume for each oxide, which the added thickness mostly repeats.", "note": "This is one small glass. Its step scatters from glass to glass by 0.6 to 1.2 V, depending on the layer, so only the mean of many is a prediction. A state's shares are as our DFT code divides it among the atoms, and another division would give other shares.", "caution": "Some of these results are doubtful; see the notes after them.", "zero_of_the_shifts": "The blank only adds HfO₂ to HfO₂, which should shift nothing, yet its vacuum step lies 0.26 ± 0.05 V from that of the stack with no layer, for an unknown cause. So the zero of these shifts is unsure by about that much, and those from the blank were mostly more negative than the measured ones.", "threshold_shift_of_all_cells_V": {"mean": -0.619, "standard_error": 0.078, "cells": 128, "mean_from_the_stack_with_no_layer": -0.355}, "r2SCAN": {"vacuum_step_hafnia_less_silica_eV": -1.223, "slab_gap_eV": 4.288, "highest_filled_state_shares": {"O": 0.94, "Si": 0.01, "Hf": 0.03, "Mg": 0.0, "Pm": 0.02}, "lowest_empty_state_shares": {"O": 0.39, "Si": 0.0, "Hf": 0.6, "Mg": 0.0, "Pm": 0.01}, "threshold_shift_V": 0.207, "largest_force_left_eV_per_angstrom": 0.156, "dopants": {"Mg": {"effective_coordination_number": 4.2, "oxygen_bond_angstrom": 1.974, "share_of_its_oxygens_on_Si": 0.86, "share_of_its_oxygens_on_Hf": 0.14}, "Pm": {"effective_coordination_number": 5.38, "oxygen_bond_angstrom": 2.375, "share_of_its_oxygens_on_Si": 0.48, "share_of_its_oxygens_on_Hf": 0.66}}, "Si_O_Si_bridges": 40, "oxygens_on_one_Si": 16, "O_O_bonds": 0}, "structure_from_the_learned_potentials": {"cell_angstrom": [10.5, 10.5, 29.0], "elements": "O Si O O O Si Si Si Si O O Si O O O O Si O O O O O O Si O Si O O O O O Si O O O O Si O O Si O O Si O Si Si O O O Si Si Si Si O Si Si O Si O O O Si Si O O O O O O O O O O Hf O O O Hf Hf Hf O O O Hf O O O O Hf Hf Hf Hf O Hf Hf O O O O O Hf Hf O O O Hf Hf Hf O O O O O O O Hf O O O O O O O Hf O O Hf Hf Hf O O Hf O O O O Hf O O O O O O Hf Mg O Pm Pm Mg O O Pm O Pm O Pm O Pm O O O O O", "tags": "1001110111111100000110001101011101111010101110000101000111010000011100012222111221212111111121221122212122212222111211122112121221112211221122121111111111111111111", "positions_angstrom": [[6.813, 10.44, 11.364], [4.524, 10.298, 5.939], [1.972, 4.996, 6.485], [3.527, 0.093, 10.01], [4.005, 1.26, 12.534], [6.051, 6.095, 11.324], [3.104, 3.962, 7.055], [2.961, 3.861, 15.309], [5.972, 9.046, 11.039], [0.949, 8.855, 10.101], [3.006, 3.378, 13.734], [1.448, 8.791, 11.647], [4.706, 9.334, 12.036], [9.472, 3.674, 11.143], [4.598, 0.019, 7.577], [3.506, 0.895, 5.276], [0.924, 6.164, 6.95], [7.426, 4.479, 6.332], [9.435, 8.549, 8.649], [8.66, 1.432, 12.273], [8.494, 7.441, 13.298], [1.912, 10.171, 6.881], [0.801, 6.593, 8.519], [9.848, 1.529, 6.283], [0.193, 8.592, 12.66], [9.871, 7.175, 12.5], [3.828, 8.836, 5.715], [7.058, 2.407, 15.425], [4.62, 3.964, 6.388], [6.39, 8.054, 14.672], [5.0, 6.04, 10.072], [0.008, 7.667, 9.499], [3.237, 8.404, 8.234], [7.452, 2.448, 10.16], [5.259, 5.759, 12.713], [0.48, 2.381, 13.083], [3.642, 0.007, 11.626], [7.57, 10.186, 7.532], [7.012, 5.035, 14.89], [2.565, 8.672, 6.759], [2.108, 10.217, 12.111], [9.697, 3.078, 6.69], [7.197, 3.545, 14.276], [0.133, 5.989, 13.296], [8.012, 8.195, 14.686], [2.15, 1.126, 6.159], [9.974, 0.565, 7.596], [9.91, 5.659, 6.566], [6.497, 2.114, 6.919], [4.678, 4.552, 9.451], [7.138, 0.727, 6.349], [7.923, 1.065, 10.877], [8.919, 4.444, 7.038], [8.658, 4.427, 8.656], [4.135, 9.626, 8.862], [8.17, 3.956, 10.154], [5.496, 9.024, 9.51], [9.57, 2.802, 12.532], [6.092, 4.233, 8.534], [2.483, 7.594, 11.711], [2.488, 2.455, 7.055], [8.942, 10.105, 8.414], [6.124, 3.7, 6.991], [1.508, 7.546, 6.276], [8.492, 1.073, 5.504], [7.277, 5.07, 10.955], [8.856, 0.234, 9.886], [9.856, 6.928, 10.842], [3.309, 4.565, 8.52], [6.03, 0.002, 5.403], [0.724, 1.404, 5.426], [4.352, 3.618, 10.681], [3.833, 2.729, 21.906], [5.583, 3.846, 22.188], [0.336, 5.256, 21.706], [5.577, 5.217, 23.656], [2.712, 2.588, 16.289], [7.55, 0.074, 19.53], [7.441, 5.366, 19.57], [7.336, 1.263, 23.297], [7.334, 0.006, 21.715], [10.424, 9.307, 17.708], [2.082, 10.467, 23.669], [5.28, 6.335, 14.829], [7.331, 7.98, 21.898], [5.578, 9.724, 19.878], [4.905, 7.062, 19.562], [7.391, 9.362, 17.931], [3.609, 10.49, 19.632], [2.189, 2.747, 18.515], [0.41, 5.428, 19.448], [3.143, 0.501, 16.511], [3.822, 5.257, 21.706], [8.968, 2.811, 18.301], [9.087, 3.845, 22.19], [9.08, 5.22, 23.657], [3.976, 1.497, 18.313], [5.654, 4.331, 19.971], [9.089, 10.467, 23.667], [5.584, 10.468, 23.67], [5.581, 9.098, 22.197], [3.811, 5.416, 19.656], [3.83, 0.005, 21.713], [3.691, 9.383, 17.753], [0.336, 2.73, 21.908], [3.827, 6.508, 23.291], [2.084, 3.847, 22.194], [0.465, 10.414, 19.439], [0.335, 0.008, 21.709], [0.33, 7.982, 21.901], [5.587, 2.41, 23.717], [2.076, 7.66, 23.721], [9.031, 4.048, 20.047], [10.497, 6.376, 17.498], [7.133, 1.745, 18.538], [3.835, 1.26, 23.297], [7.169, 6.893, 18.276], [9.228, 6.572, 19.693], [4.774, 7.03, 16.73], [2.086, 2.41, 23.724], [5.581, 7.658, 23.719], [9.583, 2.472, 16.438], [3.623, 4.22, 18.086], [7.328, 6.51, 23.286], [9.406, 1.208, 19.452], [7.326, 5.256, 21.702], [5.599, 8.191, 18.148], [9.082, 9.098, 22.193], [0.336, 1.259, 23.297], [2.069, 9.245, 20.051], [8.776, 3.614, 13.736], [9.038, 7.852, 18.078], [7.338, 2.731, 21.903], [9.077, 7.66, 23.718], [2.131, 6.454, 19.029], [0.406, 3.786, 18.225], [2.079, 9.098, 22.194], [3.829, 7.981, 21.907], [4.88, 0.79, 15.698], [2.086, 4.107, 20.132], [2.08, 5.218, 23.668], [9.085, 2.41, 23.724], [8.756, 7.457, 15.939], [0.33, 6.512, 23.291], [2.127, 1.49, 13.438], [1.339, 0.905, 17.701], [6.322, 0.545, 14.066], [10.203, 0.403, 15.816], [4.576, 3.127, 12.452], [1.739, 4.936, 15.518], [7.683, 4.313, 17.83], [2.445, 5.695, 12.78], [6.318, 2.885, 13.105], [2.377, 7.039, 16.749], [3.37, 6.851, 14.502], [5.604, 3.032, 17.255], [6.64, 7.635, 11.375], [9.743, 5.062, 15.634], [9.125, 9.242, 19.993], [8.328, 9.796, 14.691], [4.454, 4.481, 15.51], [2.042, 1.341, 20.004], [1.894, 0.217, 14.992]]}, "structure_after_r2SCAN": {"cell_angstrom": [10.5, 10.5, 29.0], "elements": "O Si O O O Si Si Si Si O O Si O O O O Si O O O O O O Si O Si O O O O O Si O O O O Si O O Si O O Si O Si Si O O O Si Si Si Si O Si Si O Si O O O Si Si O O O O O O O O O O Hf O O O Hf Hf Hf O O O Hf O O O O Hf Hf Hf Hf O Hf Hf O O O O O Hf Hf O O O Hf Hf Hf O O O O O O O Hf O O O O O O O Hf O O Hf Hf Hf O O Hf O O O O Hf O O O O O O Hf Mg O Pm Pm Mg O O Pm O Pm O Pm O Pm O O O O O", "tags": "1001110111111100000110001101011101111010101110000101000111010000011100012222111221212111111121221122212122212222111211122112121221112211221122121111111111111111111", "positions_angstrom": [[6.848, 10.431, 11.35], [4.524, 10.298, 5.939], [1.972, 4.996, 6.485], [3.595, 0.106, 10.013], [4.19, 1.191, 12.51], [6.115, 6.08, 11.312], [3.104, 3.962, 7.055], [3.231, 3.717, 15.12], [6.019, 9.013, 10.987], [0.972, 8.852, 10.089], [3.146, 3.409, 13.505], [1.492, 8.786, 11.627], [4.758, 9.232, 11.991], [9.542, 3.613, 11.028], [4.598, 0.019, 7.577], [3.506, 0.895, 5.276], [0.924, 6.164, 6.95], [7.426, 4.479, 6.332], [9.435, 8.549, 8.649], [8.74, 1.407, 12.225], [8.537, 7.322, 13.253], [1.912, 10.171, 6.881], [0.801, 6.593, 8.519], [9.848, 1.529, 6.283], [0.222, 8.608, 12.647], [9.955, 7.156, 12.47], [3.828, 8.836, 5.715], [7.433, 2.354, 15.228], [4.62, 3.964, 6.388], [6.761, 7.748, 15.273], [5.017, 6.006, 10.106], [0.021, 7.672, 9.493], [3.237, 8.404, 8.234], [7.462, 2.428, 10.128], [5.363, 5.78, 12.734], [0.683, 2.275, 12.789], [3.738, -0.043, 11.626], [7.57, 10.186, 7.532], [7.335, 5.016, 14.763], [2.565, 8.672, 6.759], [2.191, 10.196, 12.055], [9.697, 3.078, 6.69], [7.499, 3.544, 14.135], [0.335, 6.025, 13.255], [8.279, 8.059, 14.718], [2.15, 1.126, 6.159], [9.974, 0.565, 7.596], [9.91, 5.659, 6.566], [6.497, 2.114, 6.919], [4.687, 4.532, 9.446], [7.138, 0.727, 6.349], [7.953, 1.062, 10.842], [8.919, 4.444, 7.038], [8.658, 4.427, 8.656], [4.135, 9.626, 8.862], [8.195, 3.931, 10.135], [5.521, 9.011, 9.467], [9.755, 2.737, 12.392], [6.092, 4.233, 8.534], [2.485, 7.56, 11.714], [2.488, 2.455, 7.055], [8.942, 10.105, 8.414], [6.124, 3.7, 6.991], [1.508, 7.546, 6.276], [8.492, 1.073, 5.504], [7.335, 5.048, 10.955], [8.894, 0.22, 9.885], [9.883, 6.923, 10.831], [3.309, 4.565, 8.52], [6.03, 0.002, 5.403], [0.724, 1.404, 5.426], [4.434, 3.538, 10.63], [4.376, 2.329, 21.498], [6.127, 3.445, 21.78], [0.88, 4.855, 21.298], [6.12, 4.816, 23.248], [2.972, 2.343, 15.944], [8.075, -0.26, 19.174], [7.846, 5.06, 19.172], [7.879, 0.862, 22.889], [7.877, -0.394, 21.307], [11.203, 8.796, 17.407], [2.626, 10.066, 23.261], [5.516, 6.112, 14.91], [7.874, 7.579, 21.49], [6.089, 9.246, 19.445], [5.986, 6.454, 19.351], [8.005, 9.012, 17.614], [4.148, 10.123, 19.22], [2.646, 2.407, 18.171], [0.856, 4.998, 19.127], [3.554, 0.219, 16.145], [4.365, 4.856, 21.298], [9.416, 2.427, 17.892], [9.63, 3.444, 21.782], [9.623, 4.819, 23.249], [4.423, 1.156, 17.936], [6.16, 3.819, 19.569], [9.632, 10.066, 23.259], [6.127, 10.067, 23.262], [6.124, 8.697, 21.789], [4.406, 5.101, 19.216], [4.374, -0.395, 21.305], [4.146, 9.066, 17.329], [0.879, 2.329, 21.5], [4.37, 6.107, 22.883], [2.627, 3.446, 21.786], [1.03, 10.093, 19.104], [0.878, -0.393, 21.301], [0.873, 7.581, 21.493], [6.13, 2.009, 23.309], [2.619, 7.26, 23.313], [9.554, 3.674, 19.662], [10.977, 6.056, 17.285], [7.559, 1.363, 18.22], [4.378, 0.86, 22.889], [7.832, 6.503, 17.675], [9.666, 6.193, 19.438], [4.974, 6.43, 16.923], [2.63, 2.009, 23.316], [6.125, 7.257, 23.311], [9.967, 1.78, 16.135], [4.128, 3.803, 17.768], [7.872, 6.11, 22.878], [9.891, 0.81, 19.038], [7.87, 4.855, 21.294], [6.25, 7.743, 17.802], [9.625, 8.697, 21.785], [0.879, 0.858, 22.889], [2.631, 8.865, 19.639], [9.088, 3.614, 13.623], [9.607, 7.544, 17.909], [7.881, 2.33, 21.495], [9.62, 7.259, 23.31], [2.66, 6.1, 18.823], [0.85, 3.4, 17.838], [2.623, 8.697, 21.786], [4.372, 7.58, 21.499], [5.275, 0.722, 15.423], [2.592, 3.739, 19.744], [2.624, 4.817, 23.26], [9.628, 2.01, 23.316], [9.461, 7.43, 15.666], [0.873, 6.111, 22.883], [2.301, 1.493, 13.354], [1.808, 0.54, 17.383], [6.768, 0.624, 13.878], [10.631, -0.191, 15.614], [4.763, 3.058, 12.382], [2.069, 4.863, 15.33], [8.116, 3.932, 17.485], [2.725, 5.808, 12.955], [6.564, 2.916, 12.982], [2.645, 7.072, 16.786], [3.686, 6.926, 14.627], [6.036, 2.656, 17.057], [6.721, 7.618, 11.315], [10.152, 5.121, 15.32], [9.698, 8.87, 19.616], [8.473, 9.666, 14.569], [4.78, 4.222, 15.268], [2.567, 0.962, 19.667], [2.214, -0.034, 14.714]]}, "notes_on_the_results": {"known_limit": "Where our DFT code holds a lanthanide's 4f shell in the core, it uses pslibrary's PAW files with an added f projector. That projector was set by agreement with VASP, so a repeat in VASP isn't wholly independent. "}, "run_times": ["melt and quench of 2 cells with the learned potential PET-MAD, 64 runs (163 atoms): 2,687 to 6,973 s each on 4 vCPUs (AMD EPYC, Intel Xeon).", "r²SCAN relaxation in our DFT code, 128 runs (163 atoms): 160 to 1,145 s each on 16 vCPUs (AMD EPYC, Intel Xeon).", "HSE06 single point in our DFT code, 4 runs (163 atoms): 549 to 961 s each on 16 vCPUs (AMD EPYC, Intel Xeon)."]}